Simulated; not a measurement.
{"material": "amorphous Ti₀.₇Si₀.₃O₂ on monolayer MoS₂", "family": "amorphous insulators on monolayer channels", "design": {"channel": "MoS2", "host": "Ti", "guest": "Si", "share": 0.3, "nitrogen": 0}, "what": "one periodic stack of amorphous Ti₀.₇Si₀.₃O₂ and monolayer MoS₂, with two interfaces", "formula": "Mo12Ti28H8O84S24Si12", "method": "A stack is periodic, with one perfect trigonal prismatic sheet of 12 formula units between the two faces of a film of the insulator. The film was melted and quenched alone by the learned potential PET-MAD, with every mass set to 25 u, and four hydrogens on each face, which extra anions balance (two H₂O in an oxide). Restraints kept it within 21 Å, the anions apart, and each hydrogen on an anion near its face. That potential, with D3's dispersion, laid the sheet on the film and set the stack's height. Then r²SCAN+rVV10 relaxed its atoms for up to about eight steps at Γ, and r²SCAN at one other k-point lined up the sheet and the film's middle by the potentials at their atoms. The insulator's edges are medians over 6 cells of the glass alone, which PET-MAD quenched and r²SCAN relaxed. They are from PBE0 with 1/ε∞ of exact exchange, in one snapshot of PET-MAD's zero-point and 300 K vibrations. The sheet is cut from the 2H crystal, as r²SCAN+rVV10 relaxes that. Its edges are the free sheet's in HSE06, each moved as spin–orbit coupling moves r²SCAN's. The code is our DFT code, but for the crystal, the spin–orbit shifts and the glass's ε∞, which are VASP's.", "check_against_measurements": {"summary": "This method failed its check, against 20 barriers for holes by photoemission on MoS₂ and WS₂ of one or more layers. A change of insulator was 1.31 eV off (root mean square), where 0.5 was allowed and predicting no change gives 1.28. The values were 1.0 eV off, and the worst, one each of TiO₂ and ZnO, 2.5 eV. Three changes of channel on silica were 0.95 eV off, against 0.57. Six conduction edges by internal photoemission were from 0.4 eV too low to 1.4 eV too high. These figures are from before hydrogen was tethered to the anions in the melt. The channel's gap, which the barrier for electrons subtracts, is unchecked, as are the density, the permittivity and the bonds.", "properties": {}}, "caveats": ["The barriers rest on the dipoles of the film's faces, which the potential and the assumed amount of hydrogen set, and the standard errors leave that out. The potential feels no long-range field, and nothing keeps a film unpolarised. So a stack's barriers are for the film's middle, between faces whose own can differ by 2 eV. An insulator that is grown on a sheet may meet it quite differently, and its screening of the sheet's gap isn't included.", "A stack has a gap if r²SCAN gives it over 0.3 eV at its one k-point. The others are averaged in, and the mean is unsound if they are the majority.", "By our own rule, a cell is partly crystallised if its cations' strongest Bragg peak is over half a perfect crystal's. Glassy ones have 0.15 to 0.4 of it, and some lie between.", "The hybrid's gaps of these glasses can miss those of real films by about 2 eV either way. Silica's is 9.9 eV against a measured 8.9 (Afanas'ev and Stesmans, 2000).", "The quick quench leaves defects in some films, such as molecules of water, or silicon with under four anions."], "against_photoemission": "This very pair wasn't compared. In the check's TiO₂ on monolayer MoS₂, the barrier for holes is within 0.1 eV of one group's measured value. In the check's TiO₂ on multilayer MoS₂, the barrier for holes is 2.49 eV above one group's measured value. Those two groups' measurements conflict by about 2.5 eV, once the calculated change with thickness is allowed for. This design may miss by another amount.", "this_stack": {"electron_barrier_ev": 0.689, "hole_barrier_ev": 3.117, "r2scan_gap_at_one_k_point_ev": 1.425}, "mean_of_all_stacks": {"electron_barrier_ev": 1.023, "hole_barrier_ev": 2.79, "percent_with_a_gap": 100.0}, "partly_crystallised": false, "strongest_bragg_peak_of_the_cations": 0.23, "closest_pair_across_without_hydrogen": {"atoms": "S–O", "angstrom": 3.05}, "hydrogens_on_no_anion": 0, "oxygens_with_two_or_more_hydrogens": 0, "silicons_with_under_four_anions": 0, "quench_ps": 14.7, "structure_from_learned_potential": {"lattice_angstrom": [[11.0, 0.0, 0.0], [-5.5, 9.526, 0.0], [0.0, 0.0, 23.488]], "sites_fractional": [["Mo", 0.1797, 0.6665, 0.0576], ["S", 0.8455, 0.333, 0.9913], ["S", 0.8454, 0.3333, 0.1239], ["Mo", 0.3473, 0.0001, 0.0572], ["S", 0.0127, 0.666, 0.9912], ["S", 0.0129, 0.6674, 0.1236], ["Mo", 0.1802, 0.1672, 0.0568], ["S", 0.8451, 0.832, 0.9909], ["S", 0.8454, 0.8326, 0.1231], ["Mo", 0.3463, 0.4993, 0.0578], ["S", 0.013, 0.1669, 0.991], ["S", 0.0129, 0.1659, 0.1231], ["Mo", 0.5119, 0.8321, 0.0579], ["S", 0.1787, 0.4989, 0.9919], ["S", 0.179, 0.4995, 0.1241], ["Mo", 0.5131, 0.3331, 0.0575], ["S", 0.1801, 0.9999, 0.9908], ["S", 0.1804, 0.0009, 0.1223], ["Mo", 0.679, 0.6655, 0.0577], ["S", 0.3471, 0.3338, 0.991], ["S", 0.3468, 0.3331, 0.1234], ["Mo", 0.8465, 0.9993, 0.0571], ["S", 0.5126, 0.6656, 0.9922], ["S", 0.5129, 0.6663, 0.1242], ["Mo", 0.6792, 0.1674, 0.0576], ["S", 0.3462, 0.8331, 0.9914], ["S", 0.3462, 0.8333, 0.1238], ["Mo", 0.8451, 0.4993, 0.0576], ["S", 0.5133, 0.1669, 0.9911], ["S", 0.513, 0.1669, 0.1237], ["Mo", 0.0123, 0.833, 0.057], ["S", 0.6784, 0.4996, 0.9916], ["S", 0.679, 0.4996, 0.1241], ["Mo", 0.0117, 0.3325, 0.0577], ["S", 0.6789, 0.9996, 0.9923], ["S", 0.6798, 0.0005, 0.1231], ["Si", 0.8739, 0.5809, 0.3239], ["O", 0.8752, 0.7499, 0.6035], ["O", 0.1392, 0.0693, 0.8432], ["O", 0.4786, 0.5423, 0.669], ["Si", 0.4511, 0.6413, 0.8444], ["O", 0.6081, 0.2233, 0.8438], ["Ti", 0.0178, 0.1262, 0.8173], ["O", 0.7879, 0.8147, 0.5053], ["O", 0.5119, 0.8321, 0.473], ["Ti", 0.3099, 0.7928, 0.6282], ["O", 0.8621, 0.8999, 0.4053], ["Ti", 0.8686, 0.9125, 0.7178], ["O", 0.8185, 0.9956, 0.6535], ["O", 0.6121, 0.8601, 0.3635], ["O", 0.3114, 0.9877, 0.6512], ["Ti", 0.2843, 0.9768, 0.5113], ["O", 0.3129, 0.1142, 0.7624], ["O", 0.608, 0.2166, 0.7007], ["O", 0.081, 0.327, 0.609], ["O", 0.3359, 0.4447, 0.4152], ["Si", 0.4659, 0.5277, 0.4587], ["Ti", 0.6169, 0.2434, 0.3146], ["O", 0.8763, 0.3778, 0.7914], ["O", 0.3425, 0.8551, 0.5541], ["O", 0.0587, 0.3636, 0.4161], ["O", 0.2494, 0.8273, 0.4576], ["O", 0.6385, 0.7837, 0.5956], ["O", 0.7561, 0.0794, 0.4526], ["O", 0.272, 0.0811, 0.4428], ["Si", 0.3723, 0.9511, 0.2769], ["Si", 0.2144, 0.4771, 0.3917], ["Ti", 0.987, 0.2345, 0.6733], ["O", 0.0646, 0.3889, 0.7187], ["O", 0.4404, 0.6961, 0.7805], ["O", 0.7379, 0.4977, 0.6649], ["O", 0.8641, 0.0749, 0.8632], ["O", 0.4263, 0.2721, 0.6546], ["O", 0.1055, 0.9134, 0.34], ["O", 0.4099, 0.5869, 0.5101], ["O", 0.1349, 0.5877, 0.7988], ["O", 0.9007, 0.2878, 0.5188], ["O", 0.154, 0.5654, 0.5236], ["O", 0.2582, 0.6343, 0.4125], ["Ti", 0.4386, 0.5629, 0.5955], ["O", 0.6149, 0.7371, 0.864], ["Ti", 0.9359, 0.6448, 0.6507], ["O", 0.9954, 0.642, 0.7234], ["O", 0.4917, 0.0735, 0.4826], ["Ti", 0.6207, 0.5411, 0.7072], ["O", 0.0802, 0.1427, 0.3547], ["Ti", 0.7316, 0.9107, 0.831], ["O", 0.3356, 0.3797, 0.5787], ["O", 0.6197, 0.4444, 0.7706], ["O", 0.0149, 0.9789, 0.2321], ["Si", 0.745, 0.7335, 0.5652], ["O", 0.6081, 0.6587, 0.4326], ["O", 0.6234, 0.5649, 0.5647], ["O", 0.2434, 0.2367, 0.2492], ["O", 0.7923, 0.5287, 0.868], ["Si", 0.3236, 0.2348, 0.5985], ["Ti", 0.6414, 0.9547, 0.2988], ["O", 0.773, 0.9627, 0.252], ["O", 0.6899, 0.1324, 0.3231], ["O", 0.7342, 0.7241, 0.7167], ["O", 0.0324, 0.6284, 0.3494], ["O", 0.2082, 0.4482, 0.324], ["Ti", 0.3173, 0.7131, 0.4883], ["Si", 0.0393, 0.4179, 0.7843], ["O", 0.9949, 0.1205, 0.7367], ["Ti", 0.7261, 0.3955, 0.8137], ["O", 0.822, 0.5873, 0.4948], ["Ti", 0.7329, 0.3252, 0.6451], ["O", 0.9844, 0.2443, 0.2544], ["Ti", 0.673, 0.4382, 0.5193], ["O", 0.4744, 0.9952, 0.7727], ["O", 0.4596, 0.1245, 0.2708], ["O", 0.0424, 0.1193, 0.4691], ["O", 0.5271, 0.8936, 0.6595], ["O", 0.9267, 0.4875, 0.6131], ["O", 0.6736, 0.3093, 0.468], ["O", 0.0855, 0.3222, 0.8221], ["O", 0.4819, 0.9007, 0.2569], ["O", 0.4102, 0.478, 0.8429], ["O", 0.5159, 0.2468, 0.3744], ["Si", 0.1431, 0.7139, 0.758], ["O", 0.2284, 0.8866, 0.2395], ["Ti", 0.4197, 0.1353, 0.7002], ["O", 0.5059, 0.4039, 0.475], ["Ti", 0.1288, 0.2682, 0.2973], ["Ti", 0.4625, 0.2157, 0.4465], ["Ti", 0.0554, 0.0103, 0.4091], ["O", 0.8292, 0.2354, 0.6583], ["O", 0.5744, 0.9715, 0.8667], ["O", 0.9085, 0.6848, 0.2686], ["Si", 0.5038, 0.0588, 0.8374], ["O", 0.3513, 0.0218, 0.8623], ["Ti", 0.1247, 0.9407, 0.6256], ["O", 0.67, 0.039, 0.5693], ["Ti", 0.6735, 0.1517, 0.509], ["Si", 0.6692, 0.9385, 0.6195], ["O", 0.3479, 0.6681, 0.8857], ["Ti", 0.1658, 0.7919, 0.3841], ["Ti", 0.663, 0.8601, 0.4368], ["O", 0.7686, 0.4206, 0.3027], ["O", 0.3266, 0.6417, 0.6149], ["O", 0.1191, 0.7479, 0.6253], ["O", 0.3264, 0.8914, 0.3419], ["Ti", 0.0608, 0.86, 0.2672], ["O", 0.669, 0.2952, 0.5721], ["Ti", 0.0278, 0.4297, 0.5669], ["O", 0.1246, 0.9215, 0.5476], ["O", 0.7957, 0.6149, 0.3746], ["O", 0.6787, 0.9311, 0.7593], ["O", 0.0282, 0.8202, 0.4337], ["Si", 0.2335, 0.0087, 0.8157], ["O", 0.1666, 0.1245, 0.6229], ["O", 0.1553, 0.8444, 0.7954], ["O", 0.2814, 0.7672, 0.7161], ["Ti", 0.9502, 0.2099, 0.4582], ["O", 0.0094, 0.8896, 0.6895], ["O", 0.3692, 0.1653, 0.5478], ["O", 0.8833, 0.9076, 0.7987], ["Ti", 0.8369, 0.7231, 0.4384], ["Ti", 0.4886, 0.8513, 0.7394], ["H", 0.8581, 0.9565, 0.2451], ["H", 0.8982, 0.1557, 0.2484], ["H", 0.3172, 0.2178, 0.2599], ["H", 0.0955, 0.0743, 0.2268], ["H", 0.7541, 0.5902, 0.8728], ["H", 0.3111, 0.4119, 0.8389], ["H", 0.2609, 0.6481, 0.8674], ["H", 0.5958, 0.9854, 0.9073]]}, "structure_after_r2scan": {"lattice_angstrom": [[11.0, 0.0, 0.0], [-5.5, 9.526, 0.0], [0.0, 0.0, 23.488]], "sites_fractional": [["Mo", 0.1733, 0.6615, 0.0563], ["S", 0.8402, 0.3286, 0.9897], ["S", 0.8398, 0.3284, 0.1232], ["Mo", 0.3405, 0.9947, 0.056], ["S", 0.0068, 0.6612, 0.9896], ["S", 0.0069, 0.6621, 0.1228], ["Mo", 0.1738, 0.1619, 0.0556], ["S", 0.8397, 0.8275, 0.9893], ["S", 0.8397, 0.8276, 0.1225], ["Mo", 0.3395, 0.4944, 0.0563], ["S", 0.0072, 0.1621, 0.9896], ["S", 0.0072, 0.1611, 0.1224], ["Mo", 0.5056, 0.8272, 0.0566], ["S", 0.172, 0.4936, 0.9901], ["S", 0.173, 0.4946, 0.1231], ["Mo", 0.5064, 0.3281, 0.056], ["S", 0.1738, 0.9946, 0.9892], ["S", 0.1744, 0.9958, 0.1216], ["Mo", 0.673, 0.6613, 0.0566], ["S", 0.3403, 0.3288, 0.9892], ["S", 0.3402, 0.328, 0.1222], ["Mo", 0.841, 0.9946, 0.0561], ["S", 0.5063, 0.6606, 0.9907], ["S", 0.506, 0.6609, 0.1233], ["Mo", 0.6737, 0.1626, 0.0564], ["S", 0.3398, 0.8281, 0.9898], ["S", 0.3398, 0.8279, 0.1228], ["Mo", 0.8401, 0.4949, 0.0563], ["S", 0.5071, 0.1615, 0.9896], ["S", 0.5066, 0.1616, 0.1227], ["Mo", 0.0067, 0.8282, 0.0559], ["S", 0.673, 0.4951, 0.9901], ["S", 0.6729, 0.4942, 0.1229], ["Mo", 0.0061, 0.3278, 0.0566], ["S", 0.6731, 0.9947, 0.9909], ["S", 0.6736, 0.9951, 0.1225], ["Si", 0.8821, 0.5852, 0.3259], ["O", 0.8756, 0.7526, 0.6047], ["O", 0.1379, 0.071, 0.8433], ["O", 0.4817, 0.5409, 0.6686], ["Si", 0.452, 0.6392, 0.8428], ["O", 0.6106, 0.2232, 0.8444], ["Ti", 0.0164, 0.1282, 0.8176], ["O", 0.7899, 0.8166, 0.5065], ["O", 0.5173, 0.8353, 0.4761], ["Ti", 0.3083, 0.7929, 0.6286], ["O", 0.8642, 0.9034, 0.4072], ["Ti", 0.868, 0.915, 0.7181], ["O", 0.8138, 0.9915, 0.6539], ["O", 0.6105, 0.8588, 0.3647], ["O", 0.3103, 0.9879, 0.6509], ["Ti", 0.285, 0.9762, 0.5116], ["O", 0.3114, 0.1145, 0.762], ["O", 0.607, 0.2087, 0.6982], ["O", 0.0885, 0.3338, 0.6085], ["O", 0.3407, 0.441, 0.4154], ["Si", 0.47, 0.5279, 0.4589], ["Ti", 0.6221, 0.2483, 0.3156], ["O", 0.8762, 0.3747, 0.7879], ["O", 0.3418, 0.8568, 0.5547], ["O", 0.0654, 0.3687, 0.4185], ["O", 0.2532, 0.8281, 0.4574], ["O", 0.6351, 0.7815, 0.5957], ["O", 0.7573, 0.0806, 0.453], ["O", 0.2727, 0.0813, 0.4419], ["Si", 0.3761, 0.9604, 0.2772], ["Si", 0.2211, 0.4772, 0.3927], ["Ti", 0.9971, 0.2438, 0.6738], ["O", 0.0747, 0.3986, 0.7181], ["O", 0.4396, 0.6951, 0.779], ["O", 0.7371, 0.4949, 0.664], ["O", 0.8622, 0.0791, 0.8622], ["O", 0.4269, 0.2714, 0.6542], ["O", 0.1063, 0.9194, 0.3411], ["O", 0.4122, 0.5865, 0.51], ["O", 0.1327, 0.5898, 0.7994], ["O", 0.9015, 0.2872, 0.5191], ["O", 0.1569, 0.5678, 0.5243], ["O", 0.2716, 0.6352, 0.4144], ["Ti", 0.4397, 0.5634, 0.5957], ["O", 0.6155, 0.737, 0.8624], ["Ti", 0.9344, 0.6439, 0.6505], ["O", 0.9939, 0.6434, 0.7233], ["O", 0.4922, 0.0729, 0.4818], ["Ti", 0.6227, 0.5399, 0.7079], ["O", 0.0796, 0.1476, 0.357], ["Ti", 0.7311, 0.9122, 0.831], ["O", 0.3376, 0.38, 0.5779], ["O", 0.6216, 0.438, 0.7694], ["O", 0.0097, 0.9795, 0.233], ["Si", 0.7445, 0.7341, 0.566], ["O", 0.6118, 0.6605, 0.4334], ["O", 0.6249, 0.5653, 0.5648], ["O", 0.2432, 0.2326, 0.2513], ["O", 0.8023, 0.5297, 0.8669], ["Si", 0.3248, 0.235, 0.598], ["Ti", 0.6392, 0.9553, 0.3001], ["O", 0.7733, 0.9698, 0.2535], ["O", 0.6861, 0.1311, 0.3268], ["O", 0.7375, 0.7226, 0.7171], ["O", 0.041, 0.6358, 0.3519], ["O", 0.2128, 0.4498, 0.3249], ["Ti", 0.3228, 0.7136, 0.4885], ["Si", 0.0413, 0.4207, 0.7839], ["O", 0.9937, 0.1239, 0.7366], ["Ti", 0.7298, 0.3945, 0.814], ["O", 0.8248, 0.5888, 0.4958], ["Ti", 0.7334, 0.3224, 0.6451], ["O", 0.9857, 0.2469, 0.2561], ["Ti", 0.6769, 0.4391, 0.5201], ["O", 0.4744, 0.9971, 0.7729], ["O", 0.4651, 0.1336, 0.2711], ["O", 0.0453, 0.1223, 0.4716], ["O", 0.5248, 0.8933, 0.6597], ["O", 0.9271, 0.4897, 0.6119], ["O", 0.6761, 0.3094, 0.4684], ["O", 0.0857, 0.3244, 0.8219], ["O", 0.4822, 0.9056, 0.2575], ["O", 0.4165, 0.4776, 0.8393], ["O", 0.5189, 0.2532, 0.3747], ["Si", 0.1412, 0.7161, 0.7586], ["O", 0.231, 0.8964, 0.2409], ["Ti", 0.4184, 0.134, 0.6999], ["O", 0.5102, 0.4047, 0.476], ["Ti", 0.1314, 0.27, 0.2977], ["Ti", 0.4651, 0.2162, 0.4464], ["Ti", 0.0602, 0.0159, 0.4106], ["O", 0.8378, 0.2405, 0.6579], ["O", 0.5714, 0.9692, 0.8668], ["O", 0.9137, 0.6873, 0.2704], ["Si", 0.5033, 0.0592, 0.8381], ["O", 0.351, 0.0242, 0.862], ["Ti", 0.1221, 0.9406, 0.6256], ["O", 0.6692, 0.0391, 0.5701], ["Ti", 0.6741, 0.1504, 0.5087], ["Si", 0.6664, 0.9368, 0.6198], ["O", 0.3464, 0.6607, 0.8844], ["Ti", 0.1705, 0.8033, 0.3848], ["Ti", 0.6662, 0.8626, 0.4372], ["O", 0.7798, 0.4231, 0.3064], ["O", 0.3286, 0.6432, 0.615], ["O", 0.1185, 0.7488, 0.6254], ["O", 0.3315, 0.9032, 0.3429], ["Ti", 0.0619, 0.8651, 0.2678], ["O", 0.6694, 0.2928, 0.572], ["Ti", 0.0293, 0.4312, 0.5666], ["O", 0.1251, 0.9218, 0.5475], ["O", 0.8017, 0.6193, 0.3759], ["O", 0.6781, 0.9319, 0.7591], ["O", 0.0322, 0.8264, 0.4353], ["Si", 0.2327, 0.0107, 0.8159], ["O", 0.1674, 0.1257, 0.6226], ["O", 0.153, 0.8461, 0.7959], ["O", 0.279, 0.7687, 0.7164], ["Ti", 0.9529, 0.2116, 0.4584], ["O", 0.0111, 0.8951, 0.6904], ["O", 0.37, 0.1642, 0.5475], ["O", 0.8834, 0.9105, 0.7987], ["Ti", 0.8412, 0.7272, 0.4395], ["Ti", 0.4876, 0.8528, 0.7396], ["H", 0.8558, 0.9596, 0.245], ["H", 0.8999, 0.1574, 0.2495], ["H", 0.3235, 0.2206, 0.2581], ["H", 0.0896, 0.0731, 0.2243], ["H", 0.7617, 0.5865, 0.8778], ["H", 0.3176, 0.4087, 0.8394], ["H", 0.2584, 0.6393, 0.8667], ["H", 0.5952, 0.983, 0.9075]]}, "definitions": "The barrier for holes is the channel's valence edge less the insulator's, and that for electrons is the insulator's conduction edge less the channel's. By our own rule, the glass's valence edge passes over one filled level for every 20 anions, which in oxides usually puts it 0.2 to 0.7 eV under the highest, and with nitrogen can put it further. Its conduction edge passes over up to as many empty levels that are spread over fewer than ten atoms.", "run_times": ["r²SCAN and HSE06 on the channel in our DFT code, 2 runs (3 to 12 atoms): 8 to 30 s each on 16 vCPUs (AMD EPYC, Intel Xeon).", "melt, quench and vibrations of the glass with PET-MAD, 6 runs (108 atoms): 1,566 to 6,342 s each on 4 vCPUs (AMD EPYC, Intel Xeon).", "r²SCAN relaxation of the glass in our DFT code, 6 runs (108 atoms): 240 to 844 s each on 16 vCPUs (AMD EPYC, Intel Xeon).", "levels of the glass in our DFT code, once with HSE06 and twice with dielectric-dependent PBE0, 6 runs (108 atoms): 323 to 597 s each on 16 vCPUs (AMD EPYC, Intel Xeon).", "melt and quench of the film with PET-MAD, 16 runs (132 atoms): 2,001 to 2,601 s each on 4 vCPUs (AMD EPYC).", "relaxation of the sheet on the film with PET-MAD and D3, 16 runs (168 atoms): 571 to 911 s each on 4 vCPUs (AMD EPYC).", "r²SCAN+rVV10 relaxation of the stack in our DFT code, 16 runs (168 atoms): 74 to 304 s each on 16 vCPUs (AMD EPYC, Intel Xeon)."]}